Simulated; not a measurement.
{"formula": "Sc4SnC2Te", "space_group": "P-6m2", "property": "electric field gradients and quadrupole couplings", "method": {"name": "r²SCAN", "program": "dft", "known_error": "In our tests on 74 crystals, 83 quadrupole couplings of various elements lay typically 10% from the measured ones, and within 25% four times in five, though small ones can be far off."}, "notes": ["The gradients are for atoms at rest. Vzz is the tensor's principal value of largest size. A coupling is the size of eQVzz/h, for the isotope's tabulated quadrupole moment Q (Stone, IAEA, INDC(NDS)-0833, 2021). A site's number counts its element's sites in the structure's order.", "Spin–orbit coupling is left out, which can move the gradients at and beside Sn and Te. In our tests it moved some heavy elements' by next to nothing, and Bi's in Bi₂Se₃ by over half."], "caution": "Some of these results are doubtful; see the notes after them.", "values": {"sites": {"Sc1": {"Vzz_1e21_V_per_m2": 1.39, "asymmetry": 0.0, "Vzz_axis": "along c", "isotope": "45Sc", "quadrupole_coupling_size_MHz": 7.4, "highest_NQR_line_MHz": 1.59}, "Sc2": {"Vzz_1e21_V_per_m2": 0.89, "asymmetry": 0.0, "Vzz_axis": "along c", "isotope": "45Sc", "quadrupole_coupling_size_MHz": 4.75, "highest_NQR_line_MHz": 1.02}, "Sn": {"Vzz_1e21_V_per_m2": -37.0, "asymmetry": 0.0}, "C": {"Vzz_1e21_V_per_m2": 0.39, "asymmetry": 0.0}, "Te": {"Vzz_1e21_V_per_m2": 1.23, "asymmetry": 0.0}}}, "structure": {"cell": {"a": 3.47, "c": 14.008}, "sites": [["Sc", "2g", 0, 0, 0.344], ["Sc", "2h", "1/3", "2/3", 0.1735], ["Sn", "1a", 0, 0, 0], ["C", "2i", "2/3", "1/3", 0.2604], ["Te", "1d", "1/3", "2/3", 0.5]], "relaxed_in": "r²SCAN", "starting_structure": "a calculated one from the Open Quantum Materials Database"}, "ground_state": {"method": "r²SCAN", "program": "dft", "energy_above_hull_meV_per_atom": 35, "magnetic_order": "none"}, "notes_on_the_results": {"notes": ["At Sn, C and Te, a coarser mesh of k-points may change the gradient by up to a quarter, or by 0.04 × 10²¹ V/m² where it is small."]}, "run_times": {"this_property": ["r²SCAN single point with electric field gradients (8 atoms, 3,456 k-points): 17 s on 16 vCPUs (AMD EPYC).", "r²SCAN single point with electric field gradients (8 atoms, 1,620 k-points): 35 s on 4 vCPUs (AMD EPYC).", "Together these used 6.9 vCPU-minutes."]}}